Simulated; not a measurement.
{"material": "TiN(001) on CoSi(110) (FeSi structure)", "family": "metal films on silicides and a germanide", "design": {"metal": "TiN(001)", "substrate": "CoSi(110)"}, "interface": "TiN(001) on CoSi(110) (FeSi structure)", "metal_structure": "rock salt", "model": "A clean film on a clean face, at 0 K. It is strained to a common cell with at least six of its atoms to a layer, and never to a smaller one or a multiple of that, even where the two lattices match, so it usually meets the face at many different sites. The work of adhesion is the work to part them, or twice the metal's surface energy if that is less. The contact angle follows from it by the Young–Dupré equation.", "method": "r²SCAN+rVV10 with PAW at 450 eV, in the DFT code. The learned potential PET-MAD searched for the face's reconstruction and the film's placing, and DFT relaxed the lowest that it found, with the ceramic's lower half held and the film's outer layers rigid. There is no dipole correction. Each material's crystal and surface energy, and an insulator's band edges, were calculated once beforehand, and aren't among this design's timed runs.", "check_against_measurements": {"summary": "No measurement of wetting was found for these crystals, so the values are unchecked. On insulating oxides and halides, the same method's changes were 0.73 J/m² off, against 0.84 for predicting none.", "properties": {}}, "warnings": ["The film is perfectly ordered, and none of its elements is let gather at a face. Its contact angle is only formal."], "work_of_adhesion_J_per_m2": 1.62, "work_to_part_J_per_m2": 1.62, "work_to_part_before_sides_relax_J_per_m2": 2.87, "work_to_part_by_PET_MAD_J_per_m2": 0.89, "given_back_as_sides_relax_J_per_m2": {"film": 0.52, "ceramic": 0.72}, "contact_angle_degrees": 95, "metal_surface_energy_J_per_m2": 1.78, "ceramic_surface_energy_mean_of_both_faces_J_per_m2": 2.45, "first_layer_above_highest_ceramic_atom_angstrom": 1.79, "first_layer_to_nearest_ceramic_atom": {"N–Si": {"least_angstrom": 1.83, "mean_angstrom": 2.61, "film_atoms": 6, "film_atoms_near_the_least": 2, "near_means_within_angstrom": 0.35}, "N–Co": {"least_angstrom": 1.9, "mean_angstrom": 3.11, "film_atoms": 6, "film_atoms_near_the_least": 1, "near_means_within_angstrom": 0.35}, "Ti–Si": {"least_angstrom": 2.54, "mean_angstrom": 2.68, "film_atoms": 6, "film_atoms_near_the_least": 6, "near_means_within_angstrom": 0.35}, "Ti–Co": {"least_angstrom": 2.42, "mean_angstrom": 2.89, "film_atoms": 6, "film_atoms_near_the_least": 2, "near_means_within_angstrom": 0.35}}, "in_the_top_angstrom_of_a_cell_of_the_bare_face": "2 Si and 1 Co", "area_angstrom2": 54.2, "film_principal_strains": [0.0356, -0.0236], "angle_as_laid_between_film_shortest_in_plane_bond_and_face_shortest_repeat_degrees": 0.0, "k_mesh": [6, 2, 1], "crystals": ["CoSi is indexed in P213, with a = 4.376 Å, as DFT relaxed it. It started from the Crystallography Open Database's entry 1010036, which PET-MAD relaxed first."], "structure_relaxed_by_PET_MAD": {"cell_angstrom": [[0.0, 4.376, 0.0], [-12.376, 0.0, 0.0], [0.0, 0.0, 28.022]], "elements": ["Si", "Si", "Co", "Co", "Si", "Si", "Co", "Co", "Co", "Co", "Co", "Co", "Si", "Si", "Si", "Si", "Si", "Si", "Co", "Co", "Si", "Si", "Co", "Co", "Co", "Co", "Co", "Co", "Si", "Si", "Si", "Si", "Si", "Si", "Co", "Co", "Si", "Si", "Co", "Co", "Co", "Co", "Co", "Co", "Si", "Si", "Si", "Si", "Ti", "Ti", "Ti", "Ti", "Ti", "Ti", "N", "N", "N", "N", "N", "N", "Ti", "Ti", "Ti", "Ti", "Ti", "Ti", "N", "N", "N", "N", "N", "N", "Ti", "Ti", "Ti", "Ti", "Ti", "Ti", "N", "N", "N", "N", "N", "N", "Ti", "Ti", "Ti", "Ti", "Ti", "Ti", "N", "N", "N", "N", "N", "N"], "positions_angstrom": [[-2.959, 2.656, 5.5], [-9.147, 2.656, 5.5], [-2.418, 0.489, 6.094], [-8.607, 0.489, 6.094], [-0.535, 1.741, 6.042], [-6.723, 1.741, 6.042], [-0.067, 3.885, 6.728], [-6.255, 3.885, 6.728], [-4.607, 1.748, 6.892], [-10.795, 1.748, 6.892], [-2.205, 2.664, 7.656], [-8.393, 2.664, 7.656], [-4.101, 3.984, 7.426], [-10.289, 3.984, 7.426], [-1.541, 0.422, 8.167], [-7.729, 0.422, 8.167], [-12.348, 2.6, 8.536], [-6.16, 2.6, 8.536], [-5.522, 0.472, 9.136], [-11.71, 0.472, 9.136], [-3.682, 1.784, 9.112], [-9.87, 1.784, 9.112], [-3.094, 3.92, 9.768], [-9.282, 3.92, 9.768], [-1.528, 1.729, 10.023], [-7.74, 1.741, 10.038], [-5.301, 2.634, 10.644], [-11.476, 2.688, 10.686], [-0.952, 3.975, 10.695], [-7.171, 3.98, 10.674], [-4.645, 0.398, 11.238], [-10.825, 0.442, 11.274], [-3.138, 2.578, 11.57], [-9.216, 2.651, 11.742], [-2.45, 0.481, 12.125], [-8.6, 0.482, 12.291], [-0.507, 1.811, 12.338], [-6.781, 1.796, 12.195], [-0.024, 3.984, 12.96], [-6.163, 3.863, 12.779], [-4.675, 1.629, 13.132], [-10.743, 1.76, 13.08], [-2.206, 2.666, 13.589], [-8.188, 2.579, 14.231], [-4.094, 3.842, 13.699], [-10.197, 3.956, 13.715], [-1.778, 0.493, 14.278], [-6.542, 0.841, 14.4], [-6.153, 2.791, 16.132], [-4.124, 5.004, 16.2], [-10.341, 2.665, 16.144], [-8.368, 4.882, 16.184], [-14.414, 2.705, 16.074], [-12.294, 4.868, 16.234], [-4.129, 2.737, 16.289], [-14.416, 4.901, 16.151], [-8.269, 2.722, 16.171], [-6.204, 4.939, 16.172], [-12.364, 2.683, 16.267], [-10.335, 4.884, 16.199], [-6.195, 4.918, 18.283], [-4.123, 2.732, 18.306], [-10.314, 4.889, 18.318], [-8.254, 2.708, 18.292], [-14.442, 4.902, 18.301], [-12.379, 2.696, 18.306], [-6.196, 2.732, 18.246], [-4.127, 4.916, 18.276], [-10.309, 2.702, 18.266], [-8.253, 4.898, 18.26], [-14.436, 2.714, 18.25], [-12.38, 4.884, 18.285], [-6.189, 2.715, 20.41], [-4.126, 4.903, 20.41], [-10.314, 2.715, 20.41], [-8.252, 4.903, 20.41], [-14.44, 2.715, 20.41], [-12.377, 4.903, 20.41], [-4.126, 2.715, 20.41], [-14.44, 4.903, 20.41], [-8.252, 2.715, 20.41], [-6.189, 4.903, 20.41], [-12.377, 2.715, 20.41], [-10.314, 4.903, 20.41], [-6.189, 4.903, 22.522], [-4.126, 2.715, 22.522], [-10.314, 4.903, 22.522], [-8.252, 2.715, 22.522], [-14.44, 4.903, 22.522], [-12.377, 2.715, 22.522], [-6.189, 2.715, 22.522], [-4.126, 4.903, 22.522], [-10.314, 2.715, 22.522], [-8.252, 4.903, 22.522], [-14.44, 2.715, 22.522], [-12.377, 4.903, 22.522]]}, "structure_relaxed_by_DFT": {"cell_angstrom": [[0.0, 4.376, 0.0], [-12.376, 0.0, 0.0], [0.0, 0.0, 28.022]], "elements": ["Si", "Si", "Co", "Co", "Si", "Si", "Co", "Co", "Co", "Co", "Co", "Co", "Si", "Si", "Si", "Si", "Si", "Si", "Co", "Co", "Si", "Si", "Co", "Co", "Co", "Co", "Co", "Co", "Si", "Si", "Si", "Si", "Si", "Si", "Co", "Co", "Si", "Si", "Co", "Co", "Co", "Co", "Co", "Co", "Si", "Si", "Si", "Si", "Ti", "Ti", "Ti", "Ti", "Ti", "Ti", "N", "N", "N", "N", "N", "N", "Ti", "Ti", "Ti", "Ti", "Ti", "Ti", "N", "N", "N", "N", "N", "N", "Ti", "Ti", "Ti", "Ti", "Ti", "Ti", "N", "N", "N", "N", "N", "N", "Ti", "Ti", "Ti", "Ti", "Ti", "Ti", "N", "N", "N", "N", "N", "N"], "positions_angstrom": [[-2.959, 2.656, 5.5], [-9.147, 2.656, 5.5], [-2.418, 0.489, 6.094], [-8.607, 0.489, 6.094], [-0.535, 1.741, 6.042], [-6.723, 1.741, 6.042], [-0.067, 3.885, 6.728], [-6.255, 3.885, 6.728], [-4.607, 1.748, 6.892], [-10.795, 1.748, 6.892], [-2.205, 2.664, 7.656], [-8.393, 2.664, 7.656], [-4.101, 3.984, 7.426], [-10.289, 3.984, 7.426], [-1.541, 0.422, 8.167], [-7.729, 0.422, 8.167], [-12.348, 2.6, 8.536], [-6.16, 2.6, 8.536], [-5.522, 0.472, 9.136], [-11.71, 0.472, 9.136], [-3.682, 1.784, 9.112], [-9.87, 1.784, 9.112], [-3.094, 3.92, 9.768], [-9.282, 3.92, 9.768], [-1.524, 1.73, 10.035], [-7.743, 1.747, 10.053], [-5.294, 2.634, 10.642], [-11.469, 2.684, 10.692], [-0.948, 3.97, 10.696], [-7.171, 3.983, 10.67], [-4.645, 0.412, 11.242], [-10.816, 0.437, 11.279], [-3.136, 2.573, 11.565], [-9.208, 2.648, 11.753], [-2.453, 0.481, 12.115], [-8.584, 0.465, 12.345], [-0.498, 1.807, 12.344], [-6.763, 1.796, 12.164], [-0.027, 3.982, 12.984], [-6.151, 3.848, 12.777], [-4.678, 1.603, 13.202], [-10.738, 1.758, 13.098], [-2.202, 2.686, 13.598], [-8.141, 2.654, 14.268], [-4.096, 3.829, 13.68], [-10.235, 3.94, 13.711], [-1.781, 0.514, 14.249], [-6.612, 0.828, 14.355], [-6.144, 2.779, 16.08], [-4.136, 4.974, 16.162], [-10.359, 2.658, 16.09], [-8.382, 4.872, 16.152], [-14.438, 2.712, 16.016], [-12.314, 4.867, 16.168], [-4.138, 2.727, 16.256], [-14.435, 4.898, 16.111], [-8.284, 2.719, 16.164], [-6.222, 4.928, 16.125], [-12.384, 2.682, 16.226], [-10.344, 4.884, 16.15], [-6.207, 4.915, 18.217], [-4.128, 2.742, 18.262], [-10.332, 4.888, 18.258], [-8.268, 2.709, 18.23], [-14.447, 4.904, 18.238], [-12.395, 2.703, 18.258], [-6.206, 2.728, 18.199], [-4.139, 4.917, 18.236], [-10.327, 2.704, 18.221], [-8.268, 4.9, 18.217], [-14.447, 2.713, 18.216], [-12.39, 4.888, 18.233], [-6.2, 2.714, 20.357], [-4.137, 4.902, 20.357], [-10.325, 2.714, 20.357], [-8.262, 4.902, 20.357], [-14.45, 2.714, 20.357], [-12.388, 4.902, 20.357], [-4.137, 2.714, 20.357], [-14.45, 4.902, 20.357], [-8.262, 2.714, 20.357], [-6.2, 4.902, 20.357], [-12.388, 2.714, 20.357], [-10.325, 4.902, 20.357], [-6.2, 4.902, 22.47], [-4.137, 2.714, 22.47], [-10.325, 4.902, 22.47], [-8.262, 2.714, 22.47], [-14.45, 4.902, 22.47], [-12.388, 2.714, 22.47], [-6.2, 2.714, 22.47], [-4.137, 4.902, 22.47], [-10.325, 2.714, 22.47], [-8.262, 4.902, 22.47], [-14.45, 2.714, 22.47], [-12.388, 4.902, 22.47]]}, "run_times": ["search of a film's placings with PET-MAD (96 atoms): 70 s on 16 vCPUs (Intel Xeon).", "r²SCAN+rVV10 relaxation of a slab, 5 runs (48 to 96 atoms): 27 to 406 s each on 16 vCPUs (AMD EPYC)."]}